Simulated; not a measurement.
{"formula": "Ca5SeS4", "space_group": "C2/m", "property": "Seebeck coefficient against doping and temperature", "of": {"carriers": "holes"}, "method": {"name": "Boltzmann equation at a constant relaxation time, on r²SCAN's bands with spin–orbit coupling", "program": "The DFT code and BoltzTraP2 26.3.1", "known_error": "In our only tests with gaps over 1 eV in r²SCAN, on three oxides and TiCoSb, whose gaps reach 2.2 eV, it fell short of all 14 measured coefficients, typically by a third. Our checks add no k-points between the lines that a note describes, so a value can occasionally be off by several times what they show, above all where many bands cross near an edge, as in a supercell."}, "notes": ["Each mass is that of one parabolic band with as many holes and the same conductivity or Seebeck coefficient.", "The values without an axis are for grains of all orientations side by side. In so low a symmetry the axes are the conductivity's principal ones, which are found anew at each doping and temperature.", "While one sign of carrier conducts, the coefficient depends on how the relaxation time changes with energy, and not on its length. The second set of values has scattering in proportion to the density of states, which in doped crystals missed measurements by more, nearly always falling short, and sometimes had the wrong sign.", "Doping only moves the Fermi level in the static crystal's bands, which is crude at 10²¹ per cm³. Phonon drag and polarons are left out, and whether the crystal can be so doped or so heated isn't calculated.", "The remaining notes are on the crystal's structure and ground state.", "The gap in r²SCAN is typically 20 to 30% too narrow, by our tests."], "values": {"net_doping_per_cm3": [1e+18, 1e+19, 1e+20, 1e+21], "seebeck_coefficient_microvolt_per_K": {"300 K": [476, 286, 134, 50], "600 K": [604, 407, 225, 93], "900 K": [676, 478, 287, 127]}, "seebeck_coefficient_with_scattering_by_density_of_states_microvolt_per_K": {"300 K": [390, 200, 67, 17], "600 K": [507, 312, 137, 35], "900 K": [579, 382, 195, 59]}, "seebeck_coefficient_by_axis_microvolt_per_K": {"best conducting": {"300 K": [461, 270, 124, 52], "600 K": [595, 399, 220, 97], "900 K": [674, 477, 287, 133]}, "second": {"300 K": [488, 298, 140, 52], "600 K": [612, 415, 230, 94], "900 K": [680, 482, 290, 126]}, "third": {"300 K": [495, 304, 143, 45], "600 K": [610, 413, 226, 86], "900 K": [673, 476, 282, 119]}}, "conductivity_over_relaxation_time_1e18_per_ohm_m_s": {"300 K": [0.035, 0.34, 3.1, 23], "600 K": [0.029, 0.29, 2.8, 22], "900 K": [0.025, 0.25, 2.4, 20]}, "conductivity_over_relaxation_time_by_axis_1e18_per_ohm_m_s": {"best conducting": {"300 K": [0.053, 0.5, 4.0, 29], "600 K": [0.039, 0.39, 3.6, 28], "900 K": [0.033, 0.33, 3.2, 27]}, "second": {"300 K": [0.029, 0.29, 2.8, 22], "600 K": [0.026, 0.26, 2.5, 21], "900 K": [0.023, 0.23, 2.3, 19]}, "third": {"300 K": [0.024, 0.24, 2.4, 17], "600 K": [0.022, 0.22, 2.2, 17], "900 K": [0.02, 0.2, 1.9, 15]}}, "fermi_level_below_the_valence_band_top_eV": {"300 K": [-0.07, -0.01, 0.08, 0.26], "600 K": [-0.22, -0.1, 0.04, 0.25], "900 K": [-0.39, -0.22, -0.03, 0.22]}, "conductivity_mass_in_electron_masses": {"300 K": [0.8, 0.82, 0.92, 1.2], "600 K": [0.96, 0.97, 1.0, 1.3], "900 K": [1.1, 1.1, 1.2, 1.4]}, "seebeck_mass_in_electron_masses": {"300 K": [0.88, 0.91, 1.1, 1.7], "600 K": [1.2, 1.2, 1.3, 1.7], "900 K": [1.4, 1.4, 1.4, 1.6]}, "highest_power_factor_over_relaxation_time_1e10_W_per_m_K2_s": {"300 K": 5.8, "600 K": 19, "900 K": 33}, "doping_at_that_power_factor_per_cm3": {"300 K": 9e+20, "600 K": 7e+20, "900 K": 8e+20}, "seebeck_coefficient_at_that_power_factor_microvolt_per_K": {"300 K": 52, "600 K": 107, "900 K": 139}, "with_a_coefficient_of_at_least_100_microvolt_per_K": {"highest_power_factor_over_relaxation_time_1e10_W_per_m_K2_s": {"300 K": 5.7}, "doping_at_that_power_factor_per_cm3": {"300 K": 2e+20}, "seebeck_coefficient_at_that_power_factor_microvolt_per_K": {"300 K": 103}}, "gap_of_these_bands_eV": 2.61}, "structure": {"cell": {"a": 13.471, "b": 4.06, "c": 9.952, "beta": 119.5}, "sites": [["Ca", "2a", 0, 0, 0], ["Ca", "4i", 0.2022, 0, 0.805], ["Ca", "4i", 0.3968, 0, 0.6038], ["Se", "2c", 0, 0, 0.5], ["S", "4i", 0.2004, 0, 0.298], ["S", "4i", 0.4006, 0, 0.0993]], "relaxed_in": "r²SCAN", "starting_structure": "a calculated one from the Alexandria database"}, "ground_state": {"method": "r²SCAN", "program": "dft", "energy_above_hull_meV_per_atom": 6, "magnetic_order": "none"}, "notes_on_the_results": {"notes": ["The bands have a gap of 2.61 eV, against a gap of 2.66 eV without spin–orbit coupling.", "Within 0.3 eV of their top, the valence bands have maxima at Γ (one valley), at Γ (one valley, 0.06 eV lower) and at Γ (one valley, 0.22 eV lower).", "The sums count the calculated bands' states within 1.2 eV of the band edges, with BoltzTraP2's limit on the Fermi function's argument (fd._FD_XMAX) set to 60. For the second set, our script finds the mean squared velocity at each energy in bins of 0.005 meV, on up to eight randomly shifted k-meshes.", "BoltzTraP2 interpolated the bands from 1,078 k-points that symmetry leaves distinct, and misses further points near the edges by about 1 meV. The crystal's lattice planes lie up to 8.7 Å apart, so each k-point near a band edge was put on a line of 12 across the zone, at right angles to those planes. As a check, the sums were repeated with lines of half as many, and with a Fourier series that is smoother from one line to the next, each time with other random shifts. That changes the given tables of Seebeck coefficients and conductivities by 2% or less, with a coefficient's size taken as at least 86 μV/K and at most 500.", "The highest power factor is sought among the dopings of 10¹⁷ to 10²¹ per cm³ that give the coefficient the carriers' own sign, and leave the Fermi level within 0.5 eV of the gap. At 300 K its coefficient is under 100 μV/K in size, so the carriers' own conduction of heat would leave a poor thermoelectric."]}, "run_times": {"this_property": ["r²SCAN+SOC single point with band energies, 3 runs (10 atoms, 48 k-points): from 34 s (bands at 167 k-points) to 68 s (bands at 211 k-points) on 16 vCPUs (Intel Xeon), summing to 2.3 min.", "r²SCAN+SOC single point with band energies, 3 runs (10 atoms, 48 k-points, bands at 231 k-points): 34 s to 5.0 min each on 16 vCPUs (Intel Xeon), summing to 6.2 min.", "BoltzTraP2, band interpolation and Boltzmann transport, 3 runs (10 atoms, 10 bands): from 13 s (829 irreducible k-points) to 18 s (1,078 irreducible k-points) on 4 vCPUs (Intel Xeon), summing to 45 s.", "BoltzTraP2, band interpolation and search for valleys (10 atoms, 10 bands, 391 irreducible k-points): 4 s on 4 vCPUs (AMD EPYC).", "Together these used 2.3 vCPU-hours."]}}